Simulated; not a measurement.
{"material": "amorphous Ti₃₀Mg₂₈Zr₂₃N₁₉", "nominal_atomic_percent": {"Mg": 28.0, "N": 19.0, "Ti": 30.0, "Zr": 23.0}, "how_its_cells_were_made": "The learned potential PET-MAD-S 1.6 cooled 6 melts of about 100 atoms (starting temperature 2900 to 3400 K) at 64 to 580 K/ps, with its pressure corrected to DFT's, to 45% of their starting temperature, and then to 300 K in a few ps. VASP, in r²SCAN at one k-point, without spin, then relaxed each glass's atoms and volume at 0 K. Springs keep nitrogen atoms from pairing while a cell is hot, so a real melt might lose that nitrogen as gas. So fast a quench leaves more disorder than a real glass has, and the composition may really crystallise or unmix.", "cell": "Number 1 of 6. One cell's values scatter about the glass's.", "atoms_in_the_cell": {"Mg": 27, "N": 18, "Ti": 29, "Zr": 22}, "structure": {"method": "A learned potential's quench, relaxed in r²SCAN by VASP.", "cubic_cell_side_angstrom": 11.883, "positions_angstrom": {"Mg": [[8.54, 11.87, 2.53], [10.43, 9.35, 1.58], [4.14, 4.71, 9.52], [1.05, 8.8, 2.95], [2.21, 11.31, 2.49], [1.35, 4.96, 2.4], [0.14, 6.89, 0.44], [4.31, 1.09, 2.36], [8.43, 3.63, 5.63], [3.61, 9.55, 9.35], [4.63, 3.08, 0.4], [3.63, 8.33, 6.91], [9.12, 1.98, 7.97], [10.85, 6.68, 3.26], [7.65, 9.5, 0.48], [0.93, 8.78, 7.74], [2.2, 9.04, 0.15], [3.75, 5.86, 0.5], [6.46, 1.98, 4.11], [10.89, 1.63, 5.54], [2.46, 7.13, 9.74], [10.91, 5.92, 6.08], [10.57, 3.77, 3.45], [10.09, 8.54, 7.91], [8.36, 8.9, 3.55], [3.86, 2.97, 7.05], [5.42, 1.83, 9.9]], "N": [[6.94, 6.98, 6.22], [8.56, 4.22, 11.78], [8.51, 1.34, 0.85], [3.48, 10.62, 6.12], [10.92, 11.4, 9.94], [1.48, 0.8, 11.01], [3.86, 7.5, 5.02], [7.1, 9.75, 5.19], [2.55, 2.33, 5.36], [10.8, 11.31, 5.48], [1.24, 11.38, 7.62], [0.52, 0.75, 2.09], [7.5, 5.74, 9.19], [6.05, 0.29, 5.27], [5.23, 8.95, 3.18], [4.25, 7.86, 1.0], [5.63, 10.36, 11.71], [11.13, 4.12, 9.99]], "Ti": [[3.86, 7.24, 2.94], [7.74, 8.81, 6.81], [11.24, 11.56, 3.41], [2.41, 2.06, 9.67], [8.17, 3.21, 1.59], [3.34, 11.83, 7.81], [9.15, 4.57, 9.78], [1.43, 1.64, 7.07], [1.24, 3.94, 5.44], [5.48, 10.51, 6.48], [1.92, 5.23, 7.62], [11.54, 3.7, 7.98], [3.63, 9.58, 4.43], [8.83, 11.17, 8.88], [4.62, 9.87, 1.53], [3.82, 0.71, 5.21], [5.9, 8.16, 4.9], [6.18, 7.42, 2.0], [6.05, 10.81, 3.8], [10.54, 1.61, 1.38], [1.27, 1.76, 3.76], [7.85, 6.19, 4.43], [5.23, 8.34, 11.28], [8.21, 2.24, 10.83], [1.17, 11.33, 9.55], [8.36, 6.08, 7.36], [11.1, 11.34, 7.58], [9.48, 11.7, 11.52], [0.31, 11.5, 0.34]], "Zr": [[3.58, 11.71, 11.3], [11.34, 6.3, 9.28], [5.86, 7.11, 8.42], [1.82, 6.9, 5.09], [3.55, 3.62, 3.91], [8.35, 7.64, 10.03], [11.12, 9.3, 10.53], [1.26, 11.0, 5.56], [10.74, 4.17, 0.3], [1.33, 4.45, 10.5], [6.68, 3.94, 8.18], [8.75, 6.37, 1.04], [6.38, 10.53, 9.63], [6.67, 5.16, 11.17], [4.95, 5.68, 5.8], [5.89, 4.74, 2.86], [8.58, 11.36, 5.57], [10.82, 9.11, 5.22], [1.65, 2.17, 0.78], [6.5, 0.35, 0.53], [11.32, 1.77, 10.23], [6.38, 1.02, 7.22]]}}, "density": {"method": "The volume that VASP's r²SCAN gave after the learned potential's quench.", "known_error": "Against 31 measured amorphous metals it was 3% high on average, and its root-mean-square error in a change was 9%.", "g_per_cm3": 4.26}, "resistivity": {"method": "Calculated by the Kubo–Greenwood formula, in r²SCAN without spin, by our plane-wave PAW DFT code, at 500 eV on a shifted 3×3×3 mesh. The formula's delta function is broadened to a half-width of 0.1 eV at 1/e of its height. The conductivity is averaged over the axes. The structure is VASP's relaxed one, with no thermal motion, so the temperature enters only by the Fermi function. Spin–orbit coupling, localisation beyond the cell, and a real sample's impurities, voids and surfaces are left out.", "known_error": "It narrowly missed our bar on 93 measured amorphous metals with under 40% of Mn, Fe and Co. It was about 10% low on average, and the root-mean-square error of the logarithm was 26% (32% among films), against 53% for one constant. By a split made afterwards, the 71 that are based on transition metals give 21% against 28%, with 83% of clearly different pairs in the right order, where our bar is 85%. All ten that measure over 300 µΩ cm came out at 0.4 to 0.7 of that. Only one of the 93 held nitrogen, and none was a boride or phosphide of an early transition metal.", "cautions": ["Some of these results are doubtful; see the notes after them."], "at_300_k_microohm_cm": 241.0, "at_other_broadenings_microohm_cm": {"0.05 eV": 250.0, "0.2 eV": 223.0, "0.4 eV": 208.0}, "notes_on_the_results": {"cautions": ["In this cell, the program found no broadening at which the conductivity is level at 300 K.", "The ten checked alloys that were calculated at over 200 µΩ cm came out at 0.5 to 1.4 of their measured values, and mostly too low."]}}, "density_of_states": {"method": "Our sums over the same levels, in r²SCAN without spin, by our plane-wave PAW DFT code, each broadened by exp(−x²/s²) with s = 0.15 eV, and counting both spins.", "known_error": "It wasn't checked against measurements. A measured Sommerfeld coefficient is larger than the bare one, by the electrons' coupling to vibrations and spins.", "at_the_fermi_level_per_ev_and_atom": 0.72}, "run_times": ["r²SCAN ground state and Kubo–Greenwood sums in our DFT code (96 atoms): 193 s on 16 vCPUs (AMD EPYC)."]}